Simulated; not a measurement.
{"formula": "MgZnSe2", "space_group": "P-4m2", "property": "vacancy", "of": {"defect": "Mg vacancy", "charge": 0}, "method": {"name": "r²SCAN+rVV10 supercell, relaxed in a fixed cell", "program": "dft", "known_error": "In 25 pure metals the vacancy's energy was 0.3 eV from the measured one on average and up to 1.1 eV off, and five vacancies other than O's in compounds with a gap were 0.2 to 1.1 eV too low; no alloy or metallic compound was checked, and of magnetic compounds only two oxides, whose O vacancies were 0.3 and 0.9 eV too high."}, "notes": ["Those differ slightly, which adds to the error of any difference between the runs, and can by itself fail a check.", "It is in a supercell of 64 atoms that repeats every 11.6 Å.", "In the compound the chemical potential of Mg is at most its element's, and wherever it is lower, the vacancy costs less by as much.", "Only the neutral defect was calculated, though in a crystal with a gap a charged one may cost less.", "The remaining notes are on the crystal's structure and ground state.", "The gap in r²SCAN+rVV10 is typically 20 to 30% too narrow, by our tests."], "caution": "The crystal's structure or ground state is in some doubt; see the notes after the results.", "values": {"formation_energy_with_its_atom_put_in_its_element_eV": 5.33, "the_same_with_no_atom_moved_eV": 5.53, "element_as": "hcp Mg (space group P6_3/mmc)", "change_of_net_moment_muB": null}, "structure": {"cell": {"a": 4.08, "c": 5.817}, "sites": [["Mg", "1a", 0, 0, 0], ["Zn", "1c", 0.5, 0.5, 0.5], ["Se", "2g", 0, 0.5, 0.2629]], "relaxed_in": "r²SCAN+rVV10", "starting_structure": "an ordered model of a disordered alloy, made by putting other elements into a structure from the Materials Project or the Crystallography Open Database and relaxing it with the learned potential PET-OMat"}, "ground_state": {"method": "r²SCAN+rVV10", "program": "dft", "energy_above_hull_meV_per_atom": 30, "magnetic_order": "none"}, "notes_on_the_results": {"notes": ["Relaxing moves the nearest atoms: 4 Se by 0.19 to 0.58 Å inwards. The only distance that shortens by 0.4 Å or more, to under 3.6 Å, is Se–Se, from 4.20 to 2.42 Å.", "It has no moment. A state with another net moment lies within 0.02 eV of this one, so its moment is unsure. The crystal's gap in r²SCAN+rVV10 is 2.43 eV, and the vacancy leaves 2.0 empty states in it, about 2.1 eV above the valence band. Its filled levels lie up to about 0.3 eV above the valence band.", "A learned potential (PET-OMat) gave DFT its first guess. It also pushed the atoms around this vacancy to look for other minima, and the lowest that it reached in that way led DFT to a higher form. Two further starting structures for DFT had a new bond between two of the vacancy's anions. One of those gave the lowest form. Also relaxed: the same site from its first guess, 0.02 eV higher (its largest move is Se's 0.21 Å); the same site from a starting structure with bonded anions, 0.33 eV higher (its largest move is Se's 0.81 Å, its shortest new contact is Se–Se at 2.47 Å and its highest filled level lies about 0.4 eV above the valence band); the same site from a pushed guess, 0.57 eV higher (its largest move is Mg's 2.28 Å and its shortest new contact is Mg–Se at 2.78 Å).", "The remaining notes are on the crystal's structure and ground state.", "Another structure of this formula, one from Alexandria in space group Pna2_1, lies 6 meV per atom below the crystal."]}, "run_times": {"this_property": ["The learned potential PET-OMat, relaxations of a supercell with a vacancy (63 atoms, 1 defect position): 41 s on 16 vCPUs (AMD EPYC).", "r²SCAN+rVV10 relaxation in a fixed cell, 6 runs (63 atoms, 4 k-points): from 35 s (5 steps) to 91 s (spin-polarised, 7 steps) on 16 vCPUs (AMD EPYC), summing to 5.5 min.", "r²SCAN+rVV10 relaxation in a fixed cell (64 atoms, 4 k-points, 6 steps): 2.5 min on 4 vCPUs (Intel Xeon).", "r²SCAN+rVV10 single point, 11 runs (63 atoms, spin-polarised): from 33 s (4 k-points) to 78 s (3×3×3 k-mesh) on 16 vCPUs (AMD EPYC), summing to 8.5 min.", "r²SCAN+rVV10 single point, 6 runs: from 4 s (4 atoms, 64 k-points) to 6.7 min (63 atoms, 3×3×3 k-mesh) on 4 vCPUs, summing to 15 min.", "r²SCAN+rVV10 single point (63 atoms, 4 k-points, spin-polarised): 4.8 min on 16 vCPUs (AMD EPYC).", "Together these used 6.4 vCPU-hours.", "Its runs, timed or not, include those on the perfect crystal, but not any shared ones behind its element's energy."]}}